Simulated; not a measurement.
{"formula": "Sr2CmNbO6", "space_group": "P2_1/c", "property": "band gap", "method": {"name": "HSE06, without phonons or spin–orbit coupling, but for the values that name the coupling", "program": "dft", "known_error": "We have no test on such magnets, and in our tests on four magnetic dioxides of actinides HSE06 missed the measured gap by 0.3 eV on average."}, "notes": ["Whether the gap is direct is judged in the zone of the magnetic cell, which is twice as large as the crystal's primitive cell and folds its bands.", "That is with the moments along c, and is only an estimate, since a magnet's band edges may be other states in the two methods.", "The remaining notes are on the crystal's structure and ground state.", "Nearly all the compounds of Cm from which the hull is built are copies of like elements' compounds, so a missing competing phase is likelier than usual.", "r²SCAN can choose the wrong magnetic order, or give one to a crystal that really has none."], "caution": "The crystal's structure or ground state is in some doubt; see the notes after the results.", "values": {"band_gap_eV": 4.05, "gap_type": "direct", "least_direct_gap_eV": 4.05, "band_gap_with_spin_orbit_eV": 3.53}, "structure": {"cell": {"a": 5.855, "b": 5.987, "c": 10.168, "beta": 124.87}, "sites": [["Sr", "4e", 0.2602, 0.0438, 0.7491], ["Cm", "2a", 0, 0, 0], ["Nb", "2d", 0.5, 0, 0.5], ["O", "4e", 0.1778, 0.0327, 0.2704], ["O", "4e", 0.272, 0.6884, 0.0462], ["O", "4e", 0.3683, 0.2258, 0.0527]], "relaxed_in": "r²SCAN", "starting_structure": "a guess, made by putting other elements into another crystal's structure, with its cell estimated from like compounds, by learned potentials and a fit to DFT's volumes"}, "ground_state": {"method": "r²SCAN", "program": "dft", "energy_above_hull_meV_per_atom": 0, "band_gap_eV": 2.67, "band_gap_with_spin_orbit_eV": 2.15, "magnetic_order": "antiferromagnetic"}, "notes_on_the_results": {"notes": ["The gap with spin–orbit coupling is HSE06's, less the 0.52 eV that the coupling takes from the gap in r²SCAN on this structure.", "The remaining notes are on the crystal's structure and ground state.", "The ground state's band edges weren't searched for again with spin–orbit coupling, so its gap with that may be too wide."]}, "run_times": {"this_property": ["HSE06 single point with band energies (40 atoms, 12 k-points, bands at 5 k-points, spin-polarised): 9.7 min on 32 vCPUs (Intel Xeon)."]}}